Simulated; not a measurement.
{"material": "amorphous SiO₂/largely crystalline HfO₂ with an oxide layer of 75% Rb and 25% U", "family": "dipole layers between amorphous silica and largely crystalline hafnia", "design": {"dopant": "Rb", "codopant": "U", "share": 25}, "added_cations_1e14_per_cm2": {"Rb": 5.44, "U": 1.81}, "method": "Learned potentials made this structure. NEP89 quenched the two films, and PET-MAD relaxed them, and then, with every mass set to 25 u, melted the middle of the stack at 5000 K, held it at 3200 K for 4.5 ps, cooled it to 1400 K in 9 ps and then to 100 K, and relaxed it. r²SCAN at 500 eV (PAW, Γ point, dipole correction) then relaxed it for up to 12 steps, towards 0.12 eV/Å. Atoms tagged 0 stayed where the potentials put them, and those tagged 2 moved as one body. The undoped stacks' and crystalline oxides' values were calculated beforehand in the DFT code, with the same PAW files. A threshold shift is the vacuum step of a blank, which is the same stack with a layer of HfO₂, less this stack's.", "check_against_measurements": "This method missed its check: for six elements, differences between mean shifts were 0.32 V off, where 0.25 was allowed and predicting no change gives 0.44. That supports a large change's direction, and not its size. The other quantities are unchecked. No measured shift was compared for Rb. No measured shift was compared for U.", "limits": "There is no silicon channel, gate metal or fixed charge, and the layer was put at the interface by hand. The potentials have no explicit long-range electrostatics. PET-MAD's energies favour large dipoles more than r²SCAN's do, so it probably exaggerates differences between layers. The slab's free faces can set its gap. The melt's height is fixed by an assumed volume for each oxide, which the added thickness mostly repeats.", "note": "This is one small glass. Its step scatters from glass to glass by 0.6 to 1.2 V, depending on the layer, so only the mean of many is a prediction. A state's shares are as the DFT code divides it among the atoms, and another division would give other shares.", "zero_of_the_shifts": "The blank only adds HfO₂ to HfO₂, which should shift nothing, yet its vacuum step lies 0.26 ± 0.05 V from that of the stack with no layer, for an unknown cause. So the zero of these shifts is unsure by about that much, and those from the blank were mostly more negative than the measured ones.", "threshold_shift_of_all_cells_V": {"mean": -1.321, "standard_error": 0.109, "cells": 113, "mean_from_the_stack_with_no_layer": -1.048}, "r2SCAN": {"vacuum_step_hafnia_less_silica_eV": -0.776, "slab_gap_eV": 0.996, "highest_filled_state_shares": {"O": 0.94, "Si": 0.04, "Hf": 0.0, "Rb": 0.02, "U": 0.0}, "lowest_empty_state_shares": {"O": 0.12, "Si": 0.0, "Hf": 0.0, "Rb": 0.0, "U": 0.87}, "threshold_shift_V": -1.079, "largest_force_left_eV_per_angstrom": 0.11, "dopants": {"Rb": {"effective_coordination_number": 5.58, "oxygen_bond_angstrom": 2.908, "share_of_its_oxygens_on_Si": 0.64, "share_of_its_oxygens_on_Hf": 0.28}, "U": {"effective_coordination_number": 4.11, "oxygen_bond_angstrom": 1.999, "share_of_its_oxygens_on_Si": 0.22, "share_of_its_oxygens_on_Hf": 0.56}}, "Si_O_Si_bridges": 45, "oxygens_on_one_Si": 6, "O_O_bonds": 0}, "structure_from_the_learned_potentials": {"cell_angstrom": [10.5, 10.5, 30.0], "elements": "O O O O O O O O O O Si O O Si O Si O Si Si Si O O Si O Si Si O O O O O O O O O Si Si Si Si O O O O Si Si Si Si O O O O O O Si O Si Si Si O Si Si O O O Si O O O O O O O Hf O O Hf O O O Hf Hf O Hf O Hf Hf Hf Hf O Hf O O Hf O O O Hf Hf Hf O O O O O O O O O O O O Hf Hf O Hf Hf O O O Hf O O Hf O O O O O Hf O O O O O O Hf O O Hf O O O O Hf Rb Rb O Rb O Rb U O O O O Rb O O U Rb O", "tags": "00000010100110011001011100111000000101111111001101010010101110101011111111121122221111221121212211222221111222121122121111112121212212212211222211111111111111111", "positions_angstrom": [[5.554, 1.892, 6.392], [6.562, 4.452, 5.883], [10.26, 9.547, 7.829], [0.335, 1.472, 8.948], [4.855, 10.169, 7.756], [3.696, 0.195, 5.415], [0.286, 6.968, 10.488], [0.95, 10.071, 5.502], [9.426, 8.624, 12.073], [6.982, 8.707, 7.857], [5.445, 3.518, 6.686], [3.147, 8.305, 10.81], [4.71, 1.014, 11.656], [2.313, 3.588, 6.319], [0.058, 5.784, 8.094], [3.517, 7.191, 9.707], [2.192, 4.948, 12.59], [0.138, 5.9, 6.48], [1.889, 1.726, 8.551], [6.804, 4.877, 14.105], [4.656, 7.613, 8.661], [2.241, 6.87, 8.78], [3.172, 8.571, 12.413], [7.936, 3.738, 9.768], [2.177, 0.62, 5.876], [10.296, 10.442, 9.158], [0.387, 6.759, 13.157], [2.052, 1.467, 11.981], [1.8, 5.585, 15.099], [8.821, 9.131, 5.798], [3.919, 3.954, 6.228], [5.776, 3.847, 8.276], [0.394, 7.495, 6.13], [2.238, 0.575, 7.484], [6.264, 9.827, 5.616], [5.521, 10.091, 11.615], [7.304, 8.705, 6.244], [3.386, 1.797, 11.151], [0.978, 6.048, 9.356], [8.757, 6.046, 11.759], [8.822, 10.136, 9.926], [6.39, 5.708, 10.312], [5.574, 9.649, 10.08], [2.835, 4.722, 11.131], [7.601, 5.665, 6.326], [6.919, 4.729, 9.08], [8.218, 9.333, 11.226], [6.792, 5.291, 15.731], [7.612, 5.646, 7.948], [3.816, 5.867, 10.599], [9.173, 5.46, 5.879], [10.183, 0.678, 12.645], [2.057, 3.175, 7.867], [10.387, 9.056, 6.286], [0.83, 10.061, 10.397], [5.102, 0.3, 6.272], [7.182, 6.424, 11.51], [5.566, 8.991, 8.622], [1.54, 4.692, 10.115], [0.985, 0.15, 11.951], [1.832, 6.159, 13.654], [7.103, 7.134, 5.789], [6.492, 6.044, 12.964], [1.957, 2.213, 5.453], [9.98, 7.105, 11.88], [1.336, 4.87, 5.969], [4.692, 9.151, 12.64], [7.256, 7.992, 11.038], [3.711, 3.374, 11.29], [1.934, 9.548, 12.733], [3.051, 1.511, 9.625], [7.11, 10.298, 12.016], [4.609, 2.979, 19.13], [4.812, 9.658, 20.627], [8.374, 6.922, 20.929], [1.366, 7.226, 23.052], [1.358, 6.991, 20.904], [10.245, 4.188, 18.808], [8.366, 5.86, 24.528], [10.116, 4.56, 24.157], [4.869, 1.976, 23.055], [4.869, 5.857, 24.524], [10.092, 5.535, 20.407], [10.094, 9.385, 18.899], [1.324, 3.016, 19.379], [8.41, 8.212, 19.4], [6.614, 9.809, 24.154], [6.619, 4.564, 24.155], [3.004, 7.282, 13.368], [6.694, 0.335, 20.324], [6.615, 8.337, 22.762], [10.129, 6.924, 18.921], [1.366, 1.975, 23.056], [2.87, 1.668, 18.846], [1.365, 8.666, 24.577], [8.364, 0.607, 24.532], [4.907, 8.235, 19.187], [10.081, 0.352, 20.441], [10.114, 9.811, 24.155], [3.117, 3.086, 22.771], [10.117, 3.087, 22.769], [8.363, 8.666, 24.574], [4.87, 3.417, 24.582], [4.842, 1.76, 20.834], [5.226, 0.795, 18.571], [4.83, 4.451, 20.561], [3.075, 7.016, 18.934], [4.863, 0.607, 24.527], [10.116, 8.336, 22.765], [3.116, 8.338, 22.765], [6.479, 3.729, 18.642], [8.366, 7.225, 23.05], [3.097, 5.63, 20.433], [3.012, 0.332, 15.659], [4.865, 7.225, 23.05], [3.118, 4.56, 24.157], [1.38, 1.728, 20.959], [1.367, 5.856, 24.525], [6.595, 6.778, 18.914], [6.571, 5.493, 20.417], [8.405, 9.663, 20.81], [5.566, 3.769, 14.266], [1.334, 8.274, 19.337], [1.342, 4.473, 20.797], [8.367, 3.418, 24.582], [6.727, 9.217, 19.026], [10.114, 5.808, 22.57], [8.315, 4.437, 20.438], [8.366, 1.974, 23.057], [4.849, 6.944, 20.888], [1.366, 3.414, 24.585], [3.109, 0.559, 22.57], [4.519, 2.81, 16.974], [3.116, 5.81, 22.571], [10.112, 0.558, 22.572], [3.116, 0.326, 20.439], [4.866, 8.665, 24.578], [6.614, 0.559, 22.571], [8.5, 2.866, 19.032], [1.357, 9.702, 20.751], [1.363, 0.606, 24.529], [6.618, 5.809, 22.567], [6.619, 3.088, 22.768], [3.115, 9.812, 24.155], [9.947, 3.339, 11.59], [6.818, 2.656, 11.84], [2.98, 4.213, 18.875], [9.756, 5.445, 16.172], [6.232, 1.241, 15.89], [4.149, 6.335, 16.239], [4.197, 0.365, 17.049], [8.128, 4.016, 13.91], [7.578, 1.163, 18.744], [10.282, 1.687, 18.924], [4.807, 8.915, 17.161], [2.827, 2.97, 14.525], [8.382, 3.026, 16.861], [8.442, 1.767, 20.944], [6.498, 3.145, 16.234], [9.25, 0.577, 15.246], [2.941, 9.542, 18.78]]}, "structure_after_r2SCAN": {"cell_angstrom": [10.5, 10.5, 30.0], "elements": "O O O O O O O O O O Si O O Si O Si O Si Si Si O O Si O Si Si O O O O O O O O O Si Si Si Si O O O O Si Si Si Si O O O O O O Si O Si Si Si O Si Si O O O Si O O O O O O O Hf O O Hf O O O Hf Hf O Hf O Hf Hf Hf Hf O Hf O O Hf O O O Hf Hf Hf O O O O O O O O O O O O Hf Hf O Hf Hf O O O Hf O O Hf O O O O O Hf O O O O O O Hf O O Hf O O O O Hf Rb Rb O Rb O Rb U O O O O Rb O O U Rb O", "tags": "00000010100110011001011100111000000101111111001101010010101110101011111111121122221111221121212211222221111222121122121111112121212212212211222211111111111111111", "positions_angstrom": [[5.554, 1.892, 6.392], [6.562, 4.452, 5.883], [10.26, 9.547, 7.829], [0.335, 1.472, 8.948], [4.855, 10.169, 7.756], [3.696, 0.195, 5.415], [0.369, 7.024, 10.482], [0.95, 10.071, 5.502], [9.406, 8.672, 12.032], [6.982, 8.707, 7.857], [5.445, 3.518, 6.686], [3.132, 8.373, 10.761], [4.72, 1.08, 11.64], [2.313, 3.588, 6.319], [0.058, 5.784, 8.094], [3.502, 7.225, 9.694], [2.132, 5.018, 12.563], [0.138, 5.9, 6.48], [1.889, 1.726, 8.551], [6.904, 5.212, 13.985], [4.656, 7.613, 8.661], [2.253, 6.884, 8.739], [3.159, 8.639, 12.361], [7.909, 3.744, 9.803], [2.177, 0.62, 5.876], [10.296, 10.442, 9.158], [0.358, 6.837, 13.147], [2.04, 1.504, 11.959], [1.854, 5.736, 15.09], [8.821, 9.131, 5.798], [3.919, 3.954, 6.228], [5.776, 3.847, 8.276], [0.394, 7.495, 6.13], [2.238, 0.575, 7.484], [6.264, 9.827, 5.616], [5.511, 10.147, 11.59], [7.304, 8.705, 6.244], [3.378, 1.84, 11.143], [0.996, 6.074, 9.336], [8.781, 6.118, 11.607], [8.814, 10.227, 9.893], [6.377, 5.746, 10.268], [5.538, 9.681, 10.068], [2.814, 4.768, 11.126], [7.601, 5.665, 6.326], [6.919, 4.729, 9.08], [8.223, 9.398, 11.17], [6.943, 5.688, 15.589], [7.612, 5.646, 7.948], [3.796, 5.922, 10.618], [9.173, 5.46, 5.879], [10.163, 0.722, 12.63], [2.057, 3.175, 7.867], [10.387, 9.056, 6.286], [0.817, 10.065, 10.402], [5.102, 0.3, 6.272], [7.22, 6.542, 11.37], [5.566, 8.991, 8.622], [1.549, 4.712, 10.083], [0.968, 0.197, 11.942], [1.818, 6.244, 13.619], [7.103, 7.134, 5.789], [6.554, 6.364, 12.862], [1.957, 2.213, 5.453], [9.992, 7.168, 11.829], [1.336, 4.87, 5.969], [4.672, 9.217, 12.617], [7.313, 8.072, 10.817], [3.685, 3.421, 11.307], [1.915, 9.591, 12.717], [3.062, 1.535, 9.618], [7.1, 10.314, 11.991], [4.9, 3.492, 18.972], [5.123, 10.173, 20.448], [8.695, 7.454, 20.748], [1.684, 7.769, 22.869], [1.666, 7.516, 20.711], [10.534, 4.715, 18.625], [8.683, 6.403, 24.345], [10.434, 5.104, 23.974], [5.186, 2.52, 22.872], [5.186, 6.4, 24.341], [10.394, 6.067, 20.224], [10.409, 9.926, 18.716], [1.627, 3.551, 19.199], [8.732, 8.758, 19.234], [6.932, 10.352, 23.971], [6.936, 5.107, 23.972], [3.002, 7.338, 13.297], [6.987, 0.848, 20.15], [6.932, 8.88, 22.579], [10.44, 7.457, 18.738], [1.683, 2.518, 22.873], [3.171, 2.201, 18.673], [1.682, 9.209, 24.394], [8.682, 1.151, 24.349], [5.249, 8.733, 19.017], [10.411, 0.88, 20.269], [10.432, 10.354, 23.972], [3.434, 3.629, 22.588], [10.434, 3.63, 22.586], [8.68, 9.209, 24.391], [5.187, 3.96, 24.398], [5.155, 2.284, 20.651], [5.472, 1.265, 18.402], [5.162, 4.977, 20.362], [3.391, 7.54, 18.76], [5.18, 1.15, 24.344], [10.434, 8.88, 22.582], [3.434, 8.881, 22.582], [6.764, 4.203, 18.381], [8.683, 7.768, 22.867], [3.406, 6.156, 20.257], [3.338, 0.618, 15.47], [5.183, 7.768, 22.867], [3.435, 5.104, 23.974], [1.687, 2.256, 20.768], [1.684, 6.399, 24.342], [6.912, 7.304, 18.752], [6.881, 6.05, 20.276], [8.724, 10.204, 20.629], [5.686, 4.111, 14.186], [1.651, 8.798, 19.154], [1.644, 5.0, 20.611], [8.684, 3.961, 24.399], [7.05, 9.747, 18.846], [10.431, 6.351, 22.386], [8.597, 4.971, 20.229], [8.684, 2.517, 22.874], [5.162, 7.466, 20.713], [1.683, 3.958, 24.402], [3.426, 1.102, 22.388], [4.788, 3.287, 16.798], [3.434, 6.353, 22.388], [10.429, 1.102, 22.389], [3.433, 0.846, 20.259], [5.183, 9.208, 24.395], [6.931, 1.102, 22.388], [8.815, 3.374, 18.874], [1.681, 10.219, 20.562], [1.68, 1.149, 24.346], [6.935, 6.352, 22.384], [6.936, 3.631, 22.585], [3.432, 10.355, 23.972], [9.956, 3.389, 11.53], [6.836, 2.716, 11.956], [3.293, 4.741, 18.71], [9.826, 5.984, 16.086], [6.436, 1.608, 15.769], [4.276, 6.78, 16.031], [4.498, 0.777, 16.866], [8.22, 4.339, 13.789], [7.815, 1.717, 18.565], [10.582, 2.208, 18.74], [5.144, 9.341, 16.994], [3.025, 3.222, 14.475], [8.646, 3.417, 16.644], [8.77, 2.304, 20.744], [6.738, 3.551, 16.164], [9.279, 0.806, 15.303], [3.256, 10.07, 18.581]]}, "run_times": ["melt and quench of 2 cells with the learned potential PET-MAD, 64 runs (161 atoms): 2,244 to 7,553 s each on 4 vCPUs (AMD EPYC, Intel Xeon).", "r²SCAN relaxation, 122 runs (161 atoms): 326 to 2,683 s each on 16 vCPUs (AMD EPYC, Intel Xeon).", "HSE06 single point, 2 runs (161 atoms): 611 to 837 s each on 16 vCPUs (AMD EPYC)."]}